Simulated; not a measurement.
{"formula": "Hf2TiS4", "space_group": "C2/m", "property": "band gap", "method": {"name": "HSE06, without phonons or spin–orbit coupling", "program": "dft", "known_error": "In our tests HSE06 left no gap in two magnets that are measured to have one of about 1 eV or more."}, "notes": ["The calculation keeps the crystal's symmetry, so it could miss a gap that needs orbitals or charges to order, or atoms to pair.", "The remaining notes are on the crystal's structure and ground state.", "Without a U, r²SCAN can turn an insulating sulfide or selenide with moments into a metal, as r²SCAN did GaV₄S₈ in our tests, though most such metals had no gap in HSE06 either.", "r²SCAN can give a metal moments that are too large, or that the real one lacks, and can choose the wrong order."], "structure": {"cell": {"a": 13.765, "b": 3.487, "c": 6.192, "beta": 116.9}, "sites": [["Hf", "4i", 0.2561, 0, 0.2439], ["Ti", "2a", 0, 0, 0], ["S", "4i", 0.1195, 0, 0.7947], ["S", "4i", 0.3739, 0, 0.7115]], "relaxed_in": "r²SCAN", "starting_structure": "a calculated one from the Alexandria database"}, "values": {"band_gap_eV": 0.0}, "ground_state": {"method": "r²SCAN", "program": "dft", "energy_above_hull_meV_per_atom": 55, "band_gap_eV": 0.0, "band_gap_with_spin_orbit_eV": 0.0, "magnetic_order": "antiferromagnetic"}, "run_times": {"this_property": ["HSE06 single point with band energies, 2 runs (14 atoms, 64 k-points, bands at 10 k-points, spin-polarised): 73 s to 1.8 min each on 16 vCPUs (AMD EPYC).", "PBEsol+U single point (14 atoms, 15 k-points, spin-polarised): 13 s on 4 vCPUs (AMD EPYC).", "PBEsol+U search for the lowest filling of the orbitals (14 atoms, 15 k-points, spin-polarised, light settings): 46 s on 4 vCPUs (AMD EPYC).", "PBEsol+U single point (14 atoms, 15 k-points, spin-polarised): 6 s on 4 vCPUs (AMD EPYC).", "Together these used 52 vCPU-minutes."]}}